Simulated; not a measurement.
{"formula": "Y2Si2O7", "space_group": "P2_1/m", "property": "point defect", "of": {"defect": "Cl on O's site", "site": ["O", "4f", 0.3305, 0.0805, 0.5934]}, "method": {"name": "HSE06 supercell at one k-point, with the atoms held where r²SCAN left them after a search in PBEsol, and corrected for its size", "program": "VASP 6.6.1, with our DFT code for the band gap and the permittivities, and pydefect 0.10.1 for the correction", "known_error": "Twenty donors' levels were 0.13 eV from measured ones on average, but the eight deeper than 0.1 eV were 0.3 off and the worst 1.2."}, "notes": ["VASP then ran HSE06 on six of the defect's structures and on the perfect cell, with the atoms held. Those are the states that were stable in r²SCAN or might become so, and the hybrid hasn't tested any other charge. The valence-band top is the perfect cell's highest level, moved by r²SCAN's step from its k-point to the true top, and the gap of 7.1 eV is HSE06's by our DFT code.", "The study in r²SCAN has these doubts. A charge more negative than −1 would be unusual for this defect, and isn't counted. Its last electrons may be trapped on the host's atoms beside it. Whether a charge more negative than −1 is stable isn't known, since that turns on an energy that this method can't give. The hybrid ran only on its structures, so a level beside a charge of −3 isn't settled here either.", "Only the nearest neighbours are listed, so longer bonds may be left out.", "The remaining notes are on the crystal's structure and ground state.", "A real form can lie above another if it is made at high pressure or temperature. DFT can also misrank two forms, as r²SCAN puts rutile above anatase, and hcp Co above bcc.", "The gap in r²SCAN is typically 20 to 30% too narrow, by our tests."], "caution": "Some of these results are doubtful; see the notes after them.", "values": {"host_band_gap_eV": 7.07, "stable_charges": [1, -1], "further_charges_may_be_stable": true, "transition_levels": [{"charges": "+1/-1", "above_valence_band_eV": 5.41, "below_conduction_band_eV": 1.66}]}, "structure": {"cell": {"a": 5.039, "b": 8.074, "c": 7.342, "beta": 108.82}, "sites": [["Y", "4f", 0.2296, 0.0079, 0.2521], ["Si", "2e", 0.1532, 0.25, 0.5732], ["Si", "2e", 0.7131, 0.25, 0.1326], ["O", "2e", 0.4279, 0.25, 0.1856], ["O", "2e", 0.9288, 0.25, 0.6872], ["O", "2e", 0.9897, 0.25, 0.3354], ["O", "4f", 0.2173, 0.5847, 0.9663], ["O", "4f", 0.3305, 0.0805, 0.5934]], "relaxed_in": "r²SCAN", "starting_structure": "a calculated one from the Materials Project"}, "ground_state": {"method": "r²SCAN", "program": "our DFT code", "energy_above_hull_meV_per_atom": 6, "magnetic_order": "none"}, "notes_on_the_results": {"notes": ["Charges from +1 to −3 were calculated, in a supercell of 66 atoms whose images lie 9.5 Å apart. There, at one mean-value k-point, away from Γ, VASP relaxed 19 defect structures with PBEsol, and then, with r²SCAN, the best at each charge that the defect held. A relaxation stops, often at its first step in the second functional, once it is predicted to gain under 4 meV more in the first or 8 meV in the second, and that gain is counted. One that runs out of steps may have up to 50 meV left. The size correction (after Kumagai and Oba) uses a static permittivity of 8.8 to 10.1 by axis. Of three sites it is on the one that is lowest at a charge of +1, by 0.08 and 2.07 eV in PBEsol. Its other charges were started only there, and on another site its levels may differ. Of the five sites that O has, only three were calculated.", "As the Fermi level rises through the gap, the defect's charge seems to go from +1 to −1, then −3. (+1/−1) lies 5.41 eV above the valence-band top and 1.66 eV below the conduction-band bottom. It takes more than one electron at once (negative U), and there the charge 0 lies 0.33 eV higher. (−1/−3) isn't settled, and came out 5.72 eV above the valence-band top and 1.35 eV below the conduction-band bottom. It takes more than one electron at once (negative U), and there the charge −2 lies 0.28 eV higher.", "Counting from the valence-band top, the study from r²SCAN's energies, in the same gap, has (+1/−1) at 5.40 eV; (−1/−3) at 5.67 eV. Not all of that study's levels are settled.", "At a charge of +1, it has 1 Si at 2.10 Å and 2 Y at 2.66 to 2.87 Å, where O had 1 Si at 1.61 Å and 2 Y at 2.26 to 2.46 Å, and lies 0.4 Å off the site. At a charge of −1, it has 3 Si at 2.51 to 2.85 Å, 3 Y at 2.62 to 2.88 Å and 8 O at 2.63 to 2.94 Å, where O had 1 Si at 1.61 Å, 2 Y at 2.26 to 2.46 Å and 3 O at 2.51 to 2.83 Å, and lies 0.9 Å off the site, and one O atom has moved 0.8 Å away from the defect's site. At a charge of −3, it has 3 Y at 2.59 to 2.96 Å, 7 O at 2.74 to 3.01 Å and 2 Si at 2.88 to 2.95 Å, where O had 1 Si at 1.61 Å, 2 Y at 2.26 to 2.46 Å and 4 O at 2.51 to 2.83 Å, and lies 0.5 Å off the site, and 3 Si atoms have moved 0.9 to 1.0 Å off their sites.", "HSE06 often makes so wide a gap too narrow, by a few tenths of an eV or, in the widest, by over 2 eV, so levels may lie further from one edge or both than is given, and one just inside the true gap may be missed.", "The remaining notes are on the crystal's structure and ground state.", "The crystal lies 6 meV per atom above another structure of this formula, a measured one (COD 2013549) in space group C2/m."]}, "run_times": {"this_property": ["Our DFT code, r²SCAN single point (22 atoms, 36 k-points): 6 s on 4 vCPUs (AMD EPYC 9R45).", "Our DFT code, HSE06 single point with band energies (22 atoms, 24 k-points, bands at 1 k-point): 43 s on 16 vCPUs (AMD EPYC).", "Our DFT code, r²SCAN single point with band energies (22 atoms, 72 k-points, bands at 4 k-points): 31 s on 4 vCPUs (Intel Xeon Platinum 8259CL).", "Our DFT code, r²SCAN DFPT Γ-point phonons, permittivity and Born charges with their ground state (22 atoms, 36 k-points, further k-points of its own for the field's response): 3.3 min on 4 vCPUs (Intel Xeon Platinum 8259CL).", "pydefect, finite-size charge corrections, 27 runs: 2 to 4 s each on 4 vCPUs, summing to 77 s.", "Its runs, timed or not, include those on the perfect crystal, and the semilocal search for the defect's structures."]}}